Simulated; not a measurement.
{"formula": "SrCa3Sn4O12", "space_group": "Pm", "property": "Pockels effect", "method": {"name": "r²SCAN perturbation theory for χ⁽²⁾, the Raman tensors, the Born charges and the vibrations at Γ, in a clamped cell at 0 K and at low optical frequency", "program": "The DFT code, with our own scripts for combining those by Veithen, Gonze and Ghosez's formula", "known_error": "In our tests on ten bulk crystals with gaps over 1.5 eV in r²SCAN, a main entry was typically 16% from the measured one and 0.6 to 1.3 times it, but three or four times off against films of AlN and GaN, and other entries were rougher."}, "notes": ["r is in Voigt's notation, with x, y and z along a, b and c. Symmetry gives the entries that aren't listed, and all change sign in the inverted crystal.", "Each largest value is over all polarisations of the light and directions of the field. The field's sense, which isn't given, is the one that makes r positive, and its parts' signs follow that.", "A field E changes the refractive index n by −n³rE/2.", "The electrons' and the ions' parts are given for the six largest entries only.", "Where a cation has a lone pair, as Pb, Bi and Sn can, r²SCAN can greatly overstate the polar distortion, as it did in PbTiO₃ and Sn₂P₂S₆.", "The values leave out spin–orbit coupling.", "The remaining notes are on the crystal's structure and ground state.", "The gap in r²SCAN is typically 20 to 30% too narrow, by our tests."], "values": {"largest_r_pm_per_V": 0.29, "largest_n3r_pm_per_V": 2.27, "largest_n3r_over_the_permittivity_along_the_field_pm_per_V": 0.16, "of_the_largest_r": {"light_polarised": "at θ = 66° from z and φ = 180° from x", "field": "at θ = 89° from z and φ = 0° from x", "electrons_part_pm_per_V": 0.1, "ions_part_pm_per_V": 0.19, "clamped_permittivity_along_the_field": 14.5, "vibrations_that_give_most": [{"frequency_cm-1": 168, "part_pm_per_V": -0.18, "kinetic_energy": "52% on Ca, 28% on Sr and 11% on O"}, {"frequency_cm-1": 142, "part_pm_per_V": 0.12, "kinetic_energy": "74% on O and 22% on Ca"}, {"frequency_cm-1": 184, "part_pm_per_V": 0.11, "kinetic_energy": "56% on Ca, 27% on O and 11% on Sn"}]}, "r_pm_per_V": {"r11": -0.21, "r62": 0.2, "r51": 0.17, "r42": 0.15, "r31": 0.1, "r53": 0.08, "r23": -0.05, "r13": 0.05, "r21": 0.05, "r33": 0.03}, "electrons_parts_pm_per_V": {"r11": -0.08, "r62": 0.01, "r51": 0.05, "r42": 0.09, "r31": 0.01, "r53": 0.01}, "ions_parts_pm_per_V": {"r11": -0.14, "r62": 0.19, "r51": 0.12, "r42": 0.06, "r31": 0.09, "r53": 0.06}, "refractive_indices_for_light_polarised": {"along b": 1.983, "at θ = 70° from z and φ = 0° from x": 1.99, "at θ = 20° from z and φ = 180° from x": 1.993}}, "structure": {"cell": {"a": 5.567, "b": 7.949, "c": 5.7, "beta": 90.04}, "sites": [["Sr", "1a", -0.0007, 0, 0.0026], ["Ca", "1a", 0.474, 0, 0.4919], ["Ca", "1b", 0.5001, 0.5, 0.5897], ["Ca", "1b", 0.9777, 0.5, 0.0977], ["Sn", "2c", 0.4888, 0.2528, 0.0423], ["Sn", "2c", 0.9898, 0.252, 0.5448], ["O", "1a", 0.5668, 0, 0.0809], ["O", "1a", 0.8897, 0, 0.561], ["O", "1b", 0.0889, 0.5, 0.5109], ["O", "1b", 0.3877, 0.5, 1.0008], ["O", "2c", 0.1962, 0.2086, 0.2527], ["O", "2c", 0.2927, 0.1997, 0.7427], ["O", "2c", 0.6938, 0.305, 0.3367], ["O", "2c", 0.7903, 0.3024, 0.8414]], "relaxed_in": "r²SCAN", "starting_structure": "a calculated one from the Materials Project"}, "ground_state": {"method": "r²SCAN", "program": "dft", "energy_above_hull_meV_per_atom": 8, "magnetic_order": "none"}, "notes_on_the_results": {"notes": ["The electrons' response keeps r²SCAN's own gap, which is about 3.1 eV on its k-mesh, though a mesh can miss the band edges. The cell is clamped, as above its acoustic resonances, so the part that a piezoelectric strain adds is left out.", "The product n³r is largest for about the same light and field as r.", "The ratio of n³r to the clamped permittivity along the field is largest for about the same light and field as r."]}, "run_times": {"this_property": ["r²SCAN DFPT Raman tensors and χ⁽²⁾ with their ground state (20 atoms, 18 k-points, 100-point k-mesh for the density and further k-points of its own for the field's response): 5.8 min on 16 vCPUs (Intel Xeon).", "r²SCAN DFPT Γ-point phonons, permittivity and Born charges with their ground state (20 atoms, 36 k-points, further k-points of its own for the field's response): 70 s on 16 vCPUs (Intel Xeon).", "Together these used 1.9 vCPU-hours."]}}